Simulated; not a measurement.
{"formula": "Ca4LaO(BO3)3", "space_group": "Cm", "property": "relaxed structure and ground state", "method": {"name": "r²SCAN", "program": "VASP 6.6.1", "in_general": "The crystal is relaxed with density functional theory in VASP, a plane-wave PAW code, using r²SCAN, a meta-GGA functional, with spin. DFT starts from a learned potential's guess (PET-MAD or PET-OMat) where that lies near the starting structure, and from the starting structure too where the guess goes far. A few collinear magnetic orders are tried wherever a moment survives, and the relaxation keeps the starting symmetry unless such an order lowers it. All this is at 0 K, for perfectly ordered crystals, without zero-point energy, spin–orbit coupling, a Hubbard U or long-range dispersion forces. VASP gives the energies, forces and stresses, and our own optimiser moves the atoms and the cell, with the stress corrected for the finite cutoff."}, "structure": {"cell": {"a": 8.144, "b": 16.036, "c": 3.626, "beta": 101.45}, "sites": [["Ca", "4b", 0, 0.1144, 0], ["Ca", "4b", 0.1286, 0.3186, 0.3377], ["La", "2a", 0.353, 0, 0.6652], ["B", "2a", 0.7411, 0, 0.3765], ["B", "4b", 0.3129, 0.1958, 0.7577], ["O", "2a", 0.1734, 0, 0.0819], ["O", "2a", 0.5681, 0, 0.28], ["O", "4b", 0.1601, 0.1687, 0.5592], ["O", "4b", 0.3223, 0.2706, 0.9457], ["O", "4b", 0.326, 0.4252, 0.4242], ["O", "4b", 0.4555, 0.1485, 0.7624]], "relaxed_in": "r²SCAN", "starting_structure": "a measured one from the Crystallography Open Database", "before_relaxation": {"space_group": "Cm", "cell": {"a": 8.183, "b": 16.11, "c": 3.623, "beta": 101.36}, "sites": [["Ca", "4b", 0, 0.1138, 0], ["Ca", "4b", 0.124, 0.32, 0.3307], ["La", "2a", 0.3505, 0, 0.6651], ["B", "2a", 0.7419, 0, 0.3761], ["B", "4b", 0.3127, 0.1954, 0.7531], ["O", "2a", 0.1752, 0, 0.0811], ["O", "2a", 0.5707, 0, 0.2791], ["O", "4b", 0.1591, 0.1699, 0.5582], ["O", "4b", 0.3238, 0.2703, 0.9421], ["O", "4b", 0.3274, 0.4256, 0.4252], ["O", "4b", 0.454, 0.1478, 0.7587]]}}, "values": {"volume_Å3_per_atom": 12.89, "density_g_per_cm3": 3.52, "formation_energy_eV_per_atom": -3.219, "cohesive_energy_eV_per_atom": 6.49, "band_gap_eV": 4.96, "least_direct_gap_eV": 4.96, "magnetic_order": "none"}, "measured": ["Measured at an unlisted temperature: a = 8.183 Å, b = 16.110 Å, c = 3.623 Å and β = 101.36° (Zhurnal Neorganicheskoi Khimii 48, 5, 2003; COD 1510887). The relaxed volume is 0.9% smaller. In the measured cell, the relaxed fractional coordinates put every atom within 0.05 Å of its measured place."], "notes_on_the_results": {"notes": ["Relaxed Ca₄LaO(BO₃)₃: space group Cm, 18 atoms in the primitive cell, 12.89 Å³ per atom, 3.52 g/cm³", "Neighbours: Ca1 has 6 O at 2.30 to 2.42 Å [CaO₆ octahedron, angles 80 to 100°]. Ca2 has 8 O (6 at 2.32 to 2.56 and 2 at 2.95 to 2.98 Å). La has 6 O at 2.30 to 2.55 Å [LaO₆ octahedron, uneven bonds, angles 74 to 105°; 2 more O at 3.11 Å]. B1 and B2 have 3 O at 1.37 to 1.38 Å. O1 has 2 Ca at 2.30 Å and 2 La at 2.30 and 2.32 Å. O2 has 1 B at 1.38 Å, 2 La at 2.45 and 2.55 Å and 2 Ca at 2.95 Å. O3 and O5 have 1 B at 1.38 Å and 3 Ca at 2.32 to 2.53 Å. O4 has 1 B at 1.37 Å and 4 Ca (3 at 2.33 to 2.56 and 1 at 2.98 Å). O6 has 1 B at 1.38 Å, 2 Ca at 2.33 and 2.34 Å and 1 La at 2.52 Å. The shortest Ca–B distance is 2.75 Å, Ca–Ca 3.58 Å, La–La 3.63 Å and Ca–La 3.81 Å.", "Formation energy: −3.219 eV per atom, from fcc Ca (space group Fm-3m), double hcp La (space group P6_3/mmc), α-rhombohedral B (space group R-3m) and O₂ molecules.", "Magnetism: no moments survive from a start with parallel spins.", "Band gap (r²SCAN): 4.96 eV, direct, at Γ."]}, "run_times": {"this_calculation": ["VASP, r²SCAN single point (18 atoms, 20 k-points, spin-polarised, light settings): 6.3 min on 4 vCPUs (Intel Xeon).", "VASP, r²SCAN single point (18 atoms, 84 k-points): 2.1 min on 16 vCPUs (AMD EPYC).", "The learned potential PET-OMat, finite-difference Hessian to precondition DFT's relaxation (18 atoms): 15 s on 4 vCPUs (AMD EPYC).", "VASP, r²SCAN relaxation (18 atoms, 20 k-points, 2 steps): 87 s on 16 vCPUs (AMD EPYC).", "VASP, r²SCAN single point with band energies (18 atoms, 48 k-points, bands at 114 k-points): 6.4 min on 16 vCPUs (AMD EPYC).", "Together these used 3.1 vCPU-hours."]}}